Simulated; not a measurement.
{"formula": "Lu2NiMnO6", "space_group": "P2_1/c", "property": "relaxed structure and formation energy", "method": {"name": "r²SCAN+U (U = 2.4 eV on Ni and 1.7 eV on Mn)", "program": "dft", "known_error": "On oxides and halides with a U in our tests, it missed measured formation enthalpies by 0.03 eV per atom and volumes by 1% on average. Its competing phases and elements may have used any of our builds. Put on one zero, their energies agreed within 0.13 meV per atom in nine of ten, but about one magnetic run in fifty ended in another state."}, "notes": ["A learned potential took the relaxation's first steps, and DFT finished it. No distortion of lower symmetry was looked for, except any that an order of spins or orbitals brings, so the crystal may be unstable against one.", "The hull is built from a list of measured and predicted phases of these elements, in the same method. Most of those were relaxed by a learned potential and then loosely by DFT, which in a few left the potential's cell as it was.", "The energies of the metals with a U, and of O₂, F₂ and Cl₂, each have a shift that is fitted to measured formation enthalpies.", "A label such as O1 counts that element's sites, in the structure's order.", "The formation energy is relative to hcp Lu (ferromagnetic in r²SCAN, unlike the real metal; the moments lower that metal by about 25 meV per Lu atom), Ni's fitted energy, Mn's fitted energy and O₂'s fitted energy.", "Our list of phases has no other structure of this formula, so none was compared.", "In our tests on oxides, the gap in r²SCAN with a U missed measured ones by 0.5 eV on average, and was about as often too wide as too narrow.", "r²SCAN+U can choose the wrong magnetic order, or give one to a crystal that really has none."], "values": {"formation_energy_eV_per_atom": -2.836, "energy_above_hull_meV_per_atom": 0, "band_gap_eV": 2.16, "gap_is_direct": false, "least_direct_gap_eV": 2.34, "density_g_per_cm3": 8.83, "volume_Å3_per_atom": 10.53, "magnetic_order": "ferromagnetic", "kind_of_order_is_decided_in_this_method": true, "net_moment_μB_per_formula_unit": 5.0, "dimensions_of_bonding": 3, "is_polar": false, "nearest_neighbours_Å": {"Mn–O": 1.9, "Ni–O": 2.03, "Lu–O": 2.18}, "neighbours": {"Lu": "8 O at 2.18 to 2.65 Å [1 more O at 3.13 Å]", "Ni": "6 O (2 at 2.03, 2 at 2.05 and 2 at 2.06 Å) [NiO₆ octahedron, angles 87 to 93°]", "Mn": "6 O (4 at 1.90 and 2 at 1.92 Å) [MnO₆ octahedron]", "O1": "1 Mn at 1.90 Å, 1 Ni at 2.06 Å and 3 Lu (1 at 2.22, 1 at 2.43 and 1 at 2.59 Å)", "O2": "1 Mn at 1.92 Å, 1 Ni at 2.05 Å and 3 Lu (1 at 2.23, 1 at 2.41 and 1 at 2.65 Å)", "O3": "1 Mn at 1.90 Å, 1 Ni at 2.03 Å and 2 Lu at 2.18 and 2.23 Å"}, "shortest_distances_of_other_pairs_Å": {"Lu–Ni": 2.98, "Lu–Mn": 3.0, "Lu–Lu": 3.62, "Ni–Mn": 3.71}, "lowest_mixture_of_other_formulas": [{"formula": "Lu2Mn2O7", "space_group": "Fd-3m", "share_of_atoms": 0.55, "formation_energy_eV_per_atom": -2.889, "structure_is_from": "the Materials Project"}, {"formula": "Lu2O3", "space_group": "Ia-3", "share_of_atoms": 0.25, "formation_energy_eV_per_atom": -3.949, "structure_is_from": "the Materials Project"}, {"formula": "NiO", "space_group": "Fm-3m", "share_of_atoms": 0.2, "formation_energy_eV_per_atom": -1.234, "structure_is_from": "the Materials Project"}], "energy_above_that_mixture_meV_per_atom": -13}, "measured": ["Measured: band gap 1.56 eV (UV-visible absorption).", "Measured: saturation moment per atom 0.52 μB (2.5 K, magnetometry)."], "structure": {"cell": {"a": 5.146, "b": 5.508, "c": 8.991, "beta": 124.28}, "sites": [["Lu", "4e", 0.2266, 0.075, 0.7485], ["Ni", "2a", 0, 0, 0], ["Mn", "2d", 0.5, 0, 0.5], ["O", "4e", 0.1429, 0.1843, 0.4443], ["O", "4e", 0.26, 0.7053, 0.4381], ["O", "4e", 0.3763, 0.0422, 0.2585]], "relaxed_in": "r²SCAN+U (U = 2.4 eV on Ni and 1.7 eV on Mn)", "before_relaxation": {"source": "a calculated one from the Open Quantum Materials Database", "space_group": "P2_1/c", "cell": {"a": 5.126, "b": 5.424, "c": 8.974, "beta": 124.46}, "sites": [["Lu", "4e", 0.225, 0.0758, 0.7485], ["Ni", "2a", 0, 0, 0], ["Mn", "2d", 0.5, 0, 0.5], ["O", "4e", 0.1394, 0.1869, 0.4413], ["O", "4e", 0.2548, 0.702, 0.4373], ["O", "4e", 0.3785, 0.041, 0.2574]]}}, "notes_on_the_results": {"notes": ["Through its 8 O, Lu shares faces with 1 Ni and 1 Mn, edges with 4 Lu, 2 Ni and 2 Mn, and corners with 6 Lu, 1 Ni and 1 Mn. Through its 6 O, Ni shares faces with 2 Lu, edges with 4 Lu, and corners with 2 Lu and 6 Mn. Through its 6 O, Mn shares faces with 2 Lu, edges with 4 Lu, and corners with 2 Lu and 6 Ni.", "The relaxed crystal is itself among the listed phases, one built by analogy with a form of Ho₂NiMnO₆.", "Occupations of the d shells' natural orbitals, out of 1 for each spin, with U = 1.7 eV on Mn and 2.4 eV on Ni: Ni, majority 1.00 × 2, 0.99, 0.98 × 2 and minority 0.99 × 3, 0.16, 0.15; Mn, majority 0.99 × 3, 0.51 × 2 and minority 0.31, 0.30, 0.13, 0.12, 0.11.", "The band gap is indirect, from the zone-boundary point k = (0.5, 0, 0) to the zone-boundary point k = (0.5, 0.5, −0.5). Both edges of the gap belong to the majority spin. The least direct gap within one spin lies at the zone-boundary point k = (0.5, 0.5, −0.5). Here k is in the reciprocal axes of the conventional cell."]}, "run_times": {"relaxation_and_ground_state": ["r²SCAN+U single point, 8 runs (20 atoms): from 19 s (54 k-points, light settings) to 27 s (54 k-points, spin-polarised) on 4 vCPUs (AMD EPYC), summing to 3.2 min.", "r²SCAN+U single point, 19 runs (spin-polarised): from 11 s (20 atoms, 54 k-points, light settings) to 63 s (40 atoms, 100 k-points) on 16 vCPUs (AMD EPYC), summing to 8.4 min.", "r²SCAN+U relaxation, 4 runs (spin-polarised): from 17 s (20 atoms, 54 k-points, 5 steps) to 94 s (40 atoms, 24 k-points, 5 steps) on 16 vCPUs (AMD EPYC), summing to 2.7 min.", "r²SCAN+U single point with band energies, 3 runs (20 atoms, 200 k-points, spin-polarised): from 30 s (bands at 51 k-points) to 42 s (bands at 104 k-points) on 16 vCPUs (AMD EPYC), summing to 1.8 min.", "Together these used 3.7 vCPU-hours."]}}